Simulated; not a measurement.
{"material": "amorphous SiO₂/largely crystalline HfO₂ with an oxide layer of 75% Ce and 25% Eu", "family": "dipole layers between amorphous silica and largely crystalline hafnia", "design": {"dopant": "Eu", "codopant": "Ce", "share": 75}, "added_cations_1e14_per_cm2": {"Ce": 5.44, "Eu": 1.81}, "method": "Learned potentials made this structure. NEP89 quenched the two films, and PET-MAD relaxed them, and then, with every mass set to 25 u, melted the middle of the stack at 5000 K, held it at 3200 K for 4.5 ps, cooled it to 1400 K in 9 ps and then to 100 K, and relaxed it. r²SCAN in VASP at 420 eV (PAW, Γ point, dipole correction) then relaxed it for up to 12 steps, towards 0.12 eV/Å. Atoms tagged 0 stayed where the potentials put them, and those tagged 2 moved as one body. A threshold shift is the vacuum step of a blank, which is the same stack with a layer of HfO₂, less this stack's. The learned potential is poor for open 4f shells, so it melted Y in place of Eu, and only the DFT relaxation tells the two apart. There Eu is trivalent, with its 4f electrons held in the core, so their levels are left out of the gap. Our DFT code has no PAW file of Eu, Gd or Yb with 4f in the core, so VASP calculated these cells. The undoped ones are our DFT code's.", "check_against_measurements": "This method missed its check: for six elements, differences between mean shifts were 0.32 V off, where 0.25 was allowed and predicting no change gives 0.44. That supports a large change's direction, and not its size. The other quantities are unchecked. No measured shift was compared for Ce. No measured shift was compared for Eu.", "limits": "There is no silicon channel, gate metal or fixed charge, and the layer was put at the interface by hand. The potentials have no explicit long-range electrostatics. PET-MAD's energies favour large dipoles more than r²SCAN's do, so it probably exaggerates differences between layers. The slab's free faces can set its gap. The melt's height is fixed by an assumed volume for each oxide, which the added thickness mostly repeats.", "note": "This is one small glass. Its step scatters from glass to glass by 0.6 to 1.2 V, depending on the layer, so only the mean of many is a prediction. A state's shares are of its weight inside VASP's PAW spheres, and another division would give other shares.", "zero_of_the_shifts": "The blank only adds HfO₂ to HfO₂, which should shift nothing, yet its vacuum step lies 0.26 ± 0.05 V from that of the stack with no layer, for an unknown cause. So the zero of these shifts is unsure by about that much, and those from the blank were mostly more negative than the measured ones.", "threshold_shift_of_all_cells_V": {"mean": -0.483, "standard_error": 0.062, "cells": 123, "mean_from_the_stack_with_no_layer": -0.203}, "r2SCAN": {"vacuum_step_hafnia_less_silica_eV": -0.551, "slab_gap_eV": 1.139, "highest_filled_state_shares": {"Si": 0.0, "O": 0.94, "Hf": 0.06, "Eu": 0.0, "Ce": 0.0}, "lowest_empty_state_shares": {"Si": 0.0, "O": 0.01, "Hf": 0.0, "Eu": 0.0, "Ce": 0.99}, "threshold_shift_V": -0.854, "largest_force_left_eV_per_angstrom": 0.195, "dopants": {"Ce": {"effective_coordination_number": 4.98, "oxygen_bond_angstrom": 2.241, "share_of_its_oxygens_on_Si": 0.54, "share_of_its_oxygens_on_Hf": 0.5}, "Eu": {"effective_coordination_number": 6.74, "oxygen_bond_angstrom": 2.331, "share_of_its_oxygens_on_Si": 0.5, "share_of_its_oxygens_on_Hf": 0.5}}, "Si_O_Si_bridges": 39, "oxygens_on_one_Si": 18, "O_O_bonds": 0}, "structure_from_the_learned_potentials": {"cell_angstrom": [10.5, 10.5, 29.0], "elements": "Si O Si O O Si Si O Si O O O O Si O Si O O O O Si O Si O O Si Si Si O O O O Si O O Si O O O Si O O O Si O Si O O O O O O O Si Si O O O O O O O Si Si Si O Si O O Si O O O Hf O O O Hf Hf O Hf O O O O O O O O O O Hf O O O Hf O O O Hf O O O O O Hf O O O Hf O Hf O Hf Hf O Hf O O O O O Hf Hf O Hf Hf O O O Hf O Hf Hf O O Hf O O O Hf O Hf Hf Eu O Eu Ce Ce O O O Ce O Ce O Ce O O Ce O O O O O O O", "tags": "00001100011011111111101000011110101011010100110101001100111000000000110012211121221212212221111111212211222122122122121112221111221221122122211111111111111111111111111", "positions_angstrom": [[4.75, 7.036, 8.428], [2.42, 5.132, 5.682], [0.911, 1.338, 5.947], [9.968, 1.146, 5.178], [7.012, 5.106, 12.681], [7.176, 5.469, 9.115], [4.015, 5.354, 6.06], [6.361, 6.863, 8.638], [9.177, 10.267, 5.611], [8.432, 5.598, 10.274], [5.12, 1.253, 11.766], [8.077, 5.046, 7.78], [3.819, 6.236, 16.74], [3.978, 0.914, 10.692], [1.87, 3.794, 12.831], [0.617, 8.278, 11.522], [2.738, 1.96, 10.914], [2.17, 7.728, 11.404], [4.481, 0.917, 9.153], [2.267, 8.727, 8.993], [1.384, 4.667, 9.126], [4.184, 5.686, 7.668], [3.123, 8.468, 10.348], [8.884, 2.545, 7.893], [4.571, 6.675, 5.272], [6.017, 2.934, 6.035], [1.333, 4.062, 6.276], [8.013, 9.658, 12.959], [0.014, 8.163, 9.96], [4.934, 5.151, 14.653], [3.603, 9.854, 11.051], [9.097, 10.41, 7.251], [9.465, 6.657, 16.131], [2.568, 8.235, 5.291], [4.194, 3.857, 12.096], [8.727, 3.839, 6.919], [6.239, 4.396, 9.859], [7.033, 1.146, 9.577], [7.56, 3.459, 5.83], [9.353, 4.289, 10.774], [10.188, 4.301, 6.282], [8.218, 0.402, 11.894], [1.618, 2.688, 5.441], [0.97, 7.788, 8.644], [1.191, 6.205, 8.722], [8.343, 1.245, 10.54], [4.386, 8.223, 7.368], [0.823, 0.639, 15.864], [6.209, 0.022, 7.286], [9.646, 0.8, 9.696], [0.701, 8.116, 7.109], [10.209, 9.089, 5.09], [0.006, 4.016, 9.69], [2.735, 3.498, 11.496], [6.171, 10.5, 5.656], [0.667, 1.459, 7.546], [8.502, 2.854, 10.943], [2.896, 6.749, 14.302], [4.268, 7.428, 9.913], [5.818, 1.536, 5.195], [7.659, 10.104, 5.081], [1.819, 3.884, 7.797], [4.148, 8.184, 5.745], [5.887, 1.155, 8.396], [1.2, 8.951, 5.805], [4.926, 4.071, 5.642], [9.696, 1.158, 8.137], [5.078, 9.391, 5.155], [6.596, 9.934, 13.716], [4.353, 6.542, 15.16], [1.77, 10.483, 5.816], [5.759, 2.565, 7.605], [6.666, 9.321, 18.202], [4.256, 2.518, 23.495], [0.256, 9.522, 21.907], [9.085, 2.875, 19.056], [1.178, 4.259, 20.279], [5.368, 9.497, 19.705], [6.922, 7.768, 22.392], [0.647, 9.682, 12.305], [4.259, 6.017, 23.494], [3.113, 0.769, 23.917], [5.079, 0.297, 15.955], [5.555, 7.766, 23.864], [7.389, 3.835, 16.388], [0.258, 6.02, 21.906], [5.506, 9.52, 21.908], [5.256, 7.882, 15.154], [0.303, 4.268, 23.861], [8.032, 2.518, 22.103], [8.034, 6.018, 22.101], [0.409, 6.114, 19.765], [6.722, 7.742, 20.309], [3.007, 1.212, 14.377], [6.635, 4.277, 20.235], [5.421, 6.05, 19.713], [2.047, 4.402, 15.574], [6.598, 2.458, 18.301], [8.362, 4.268, 23.914], [8.22, 7.728, 18.768], [5.504, 2.519, 21.908], [3.114, 7.769, 23.916], [6.782, 0.802, 20.265], [8.987, 9.627, 14.262], [0.253, 2.517, 21.904], [9.508, 2.517, 23.491], [3.112, 4.269, 23.919], [4.393, 0.749, 19.228], [5.554, 4.267, 23.864], [9.511, 9.517, 23.495], [1.443, 0.784, 20.364], [9.507, 6.017, 23.492], [0.306, 0.769, 23.864], [6.274, 2.258, 16.157], [1.671, 4.268, 22.391], [2.784, 9.519, 22.104], [2.973, 4.317, 17.47], [5.507, 6.018, 21.907], [2.632, 9.272, 15.802], [4.246, 2.881, 16.58], [8.825, 9.518, 19.559], [8.365, 0.77, 23.919], [4.258, 9.518, 23.493], [6.921, 0.768, 22.393], [4.311, 7.795, 19.275], [0.388, 9.577, 19.679], [8.531, 6.369, 12.722], [2.468, 4.522, 10.284], [2.782, 2.519, 22.106], [2.785, 6.017, 22.104], [5.33, 2.507, 19.78], [5.554, 0.77, 23.866], [1.671, 0.768, 22.389], [7.956, 4.408, 18.207], [1.467, 7.781, 20.343], [8.033, 9.519, 22.11], [1.673, 7.768, 22.39], [9.064, 6.168, 14.612], [8.364, 7.765, 23.918], [0.305, 7.77, 23.862], [6.92, 4.268, 22.39], [1.893, 2.685, 18.082], [8.177, 0.869, 18.622], [0.536, 2.418, 19.593], [6.852, 9.258, 15.945], [4.281, 4.304, 19.143], [3.703, 3.421, 14.362], [2.752, 0.761, 16.891], [6.24, 3.406, 11.97], [10.384, 7.836, 18.515], [0.0, 7.206, 12.578], [9.797, 4.758, 12.23], [1.142, 5.626, 14.04], [8.942, 5.961, 19.587], [2.315, 7.756, 17.512], [9.457, 5.406, 17.135], [0.698, 9.631, 14.574], [5.733, 2.335, 14.169], [10.212, 0.746, 18.57], [4.563, 0.052, 13.859], [0.464, 7.311, 15.802], [6.72, 6.12, 18.244], [1.745, 5.773, 18.236], [7.704, 0.802, 16.656], [2.014, 9.692, 18.32], [7.946, 8.218, 12.241], [8.398, 7.79, 16.666]]}, "structure_after_r2SCAN": {"cell_angstrom": [10.5, 10.5, 29.0], "elements": "Si O Si O O Si Si O Si O O O O Si O Si O O O O Si O Si O O Si Si Si O O O O Si O O Si O O O Si O O O Si O Si O O O O O O O Si Si O O O O O O O Si Si Si O Si O O Si O O O Hf O O O Hf Hf O Hf O O O O O O O O O O Hf O O O Hf O O O Hf O O O O O Hf O O O Hf O Hf O Hf Hf O Hf O O O O O Hf Hf O Hf Hf O O O Hf O Hf Hf O O Hf O O O Hf O Hf Hf Eu O Eu Ce Ce O O O Ce O Ce O Ce O O Ce O O O O O O O", "tags": "00001100011011111111101000011110101011010100110101001100111000000000110012211121221212212221111111212211222122122122121112221111221221122122211111111111111111111111111", "positions_angstrom": [[4.75, 7.036, 8.428], [2.42, 5.132, 5.682], [0.911, 1.338, 5.947], [9.968, 1.146, 5.178], [6.792, 5.186, 12.546], [7.158, 5.459, 9.094], [4.015, 5.354, 6.06], [6.361, 6.863, 8.638], [9.177, 10.267, 5.611], [8.401, 5.629, 10.276], [4.96, 1.313, 11.761], [8.077, 5.046, 7.78], [3.421, 6.464, 16.579], [3.88, 0.965, 10.638], [1.724, 3.957, 12.63], [0.509, 8.319, 11.458], [2.634, 2.029, 10.792], [2.068, 7.768, 11.37], [4.466, 0.908, 9.131], [2.272, 8.716, 8.958], [1.357, 4.69, 9.099], [4.184, 5.686, 7.668], [3.081, 8.481, 10.339], [8.884, 2.545, 7.893], [4.571, 6.675, 5.272], [6.017, 2.934, 6.035], [1.333, 4.062, 6.276], [7.637, 9.737, 12.85], [-0.029, 8.24, 9.886], [4.592, 5.53, 14.438], [3.47, 9.907, 11.02], [9.097, 10.41, 7.251], [9.101, 6.817, 15.997], [2.568, 8.235, 5.291], [4.127, 3.882, 11.985], [8.727, 3.839, 6.919], [6.248, 4.359, 9.811], [7.016, 1.172, 9.564], [7.56, 3.459, 5.83], [9.307, 4.309, 10.803], [10.188, 4.301, 6.282], [8.083, 0.476, 11.87], [1.618, 2.688, 5.441], [0.97, 7.788, 8.644], [1.105, 6.207, 8.689], [8.318, 1.282, 10.513], [4.386, 8.223, 7.368], [0.443, 0.896, 15.675], [6.209, 0.022, 7.286], [9.63, 0.81, 9.704], [0.701, 8.116, 7.109], [10.209, 9.089, 5.09], [0.017, 4.06, 9.775], [2.672, 3.575, 11.372], [6.171, 10.5, 5.656], [0.667, 1.459, 7.546], [8.48, 2.877, 10.914], [2.417, 6.988, 14.188], [4.255, 7.46, 9.916], [5.818, 1.536, 5.195], [7.659, 10.104, 5.081], [1.819, 3.884, 7.797], [4.148, 8.184, 5.745], [5.887, 1.155, 8.396], [1.2, 8.951, 5.805], [4.926, 4.071, 5.642], [9.696, 1.158, 8.137], [5.078, 9.391, 5.155], [6.189, 10.059, 13.494], [3.89, 6.83, 14.994], [1.77, 10.483, 5.816], [5.759, 2.565, 7.605], [6.207, 9.524, 17.994], [3.732, 2.745, 23.243], [-0.268, 9.749, 21.655], [8.631, 3.109, 18.909], [0.69, 4.491, 20.036], [4.915, 9.752, 19.478], [6.398, 7.995, 22.14], [0.501, 9.699, 12.287], [3.734, 6.244, 23.242], [2.589, 0.996, 23.665], [4.713, 0.536, 15.789], [5.031, 7.994, 23.613], [6.994, 4.091, 16.263], [-0.266, 6.247, 21.655], [4.982, 9.748, 21.656], [4.698, 8.241, 14.943], [-0.221, 4.495, 23.61], [7.508, 2.745, 21.852], [7.51, 6.246, 21.85], [-0.081, 6.342, 19.524], [6.217, 7.979, 20.074], [2.714, 1.396, 14.247], [6.153, 4.518, 19.995], [4.951, 6.294, 19.492], [1.711, 4.541, 15.42], [6.193, 2.682, 18.153], [7.838, 4.496, 23.663], [7.737, 7.964, 18.577], [4.979, 2.747, 21.656], [2.59, 7.996, 23.664], [6.263, 1.0, 20.039], [8.563, 9.695, 14.195], [-0.271, 2.744, 21.652], [8.984, 2.744, 23.239], [2.588, 4.496, 23.668], [3.934, 0.992, 18.924], [5.03, 4.494, 23.612], [8.986, 9.744, 23.243], [0.97, 1.007, 20.123], [8.983, 6.244, 23.24], [-0.218, 0.996, 23.612], [5.931, 2.486, 16.051], [1.147, 4.496, 22.139], [2.26, 9.746, 21.853], [2.537, 4.547, 17.326], [4.982, 6.245, 21.655], [2.263, 9.536, 15.57], [3.896, 3.124, 16.47], [8.349, 9.774, 19.343], [7.84, 0.997, 23.667], [3.734, 9.746, 23.242], [6.397, 0.996, 22.141], [3.838, 8.054, 19.019], [-0.104, 9.811, 19.457], [8.255, 6.45, 12.551], [2.522, 4.626, 10.17], [2.257, 2.746, 21.854], [2.261, 6.244, 21.853], [4.847, 2.742, 19.554], [5.03, 0.997, 23.614], [1.146, 0.995, 22.138], [7.514, 4.65, 18.082], [0.992, 8.008, 20.081], [7.509, 9.746, 21.859], [1.149, 7.996, 22.138], [8.768, 6.316, 14.454], [7.84, 7.993, 23.666], [-0.219, 7.997, 23.611], [6.396, 4.496, 22.138], [1.475, 2.91, 17.887], [7.741, 1.132, 18.469], [0.073, 2.647, 19.396], [6.547, 9.491, 15.75], [3.815, 4.538, 18.971], [3.506, 3.644, 14.209], [2.36, 1.062, 16.704], [6.164, 3.348, 11.954], [9.87, 8.066, 18.331], [-0.24, 7.222, 12.381], [9.592, 4.769, 12.305], [0.764, 5.692, 13.9], [8.445, 6.201, 19.386], [1.94, 7.999, 17.396], [9.122, 5.57, 17.014], [0.278, 9.762, 14.521], [5.619, 2.662, 14.069], [9.751, 0.996, 18.373], [4.049, -0.056, 13.824], [0.074, 7.534, 15.688], [6.259, 6.35, 18.045], [1.328, 6.009, 18.045], [7.344, 1.043, 16.507], [1.511, 9.933, 18.07], [7.64, 8.294, 12.129], [7.972, 7.903, 16.492]]}, "run_times": ["melt and quench of 2 cells with the learned potential PET-MAD, 64 runs (167 atoms): 2,068 to 5,262 s each on 4 vCPUs (AMD EPYC, Intel Xeon).", "r²SCAN relaxation in VASP, 128 runs (167 atoms): 1,281 to 13,931 s each on 16 vCPUs (AMD EPYC, Intel Xeon).", "HSE06 single point in VASP, 4 runs (167 atoms): 1,666 to 3,541 s each on 16 vCPUs (AMD EPYC, Intel Xeon)."]}